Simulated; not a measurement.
{"formula": "C5H8N6O", "space_group": "P2_1/c", "property": "Bader charges", "method": {"name": "r²SCAN+rVV10, with Bader's analysis of the density", "program": "our DFT code", "known_error": "In our tests on over 100 crystals, our DFT code's and VASP's mean charges of an element differed by 0.01 e in the median, and by about 0.3 e at most, in perchlorates, where our DFT code's match a calculation with all the electrons."}, "notes": ["Sites are numbered by element in the order of the structure's list, and are given only where an element's atoms differ by 0.05 e or more.", "A Bader charge is not an oxidation state: in a salt it's usually smaller, and in an alloy it also counts how the atoms share the space.", "Our own script averages the atoms' charges, and gives any maximum of the density on a bond between two like atoms of a non-metal or metalloid to those atoms.", "The remaining notes are on the crystal's structure and ground state.", "In a crystal of molecules, the gap in r²SCAN+rVV10 was typically 35 to 45% narrower than by G₀W₀ in our tests."], "values": {"mean_charges_e": {"C": 1.08, "H": 0.49, "O": -1.29, "N": -1.34}, "charges_of_unlike_sites_e": {"C1": 0.89, "C2": 0.23, "C3": 0.92, "C4": 1.51, "C5": 1.84, "H1": 0.49, "H2": 0.51, "H3": 0.46, "H4": 0.49, "H5": 0.47, "H6": 0.5, "H7": 0.5, "H8": 0.5, "N1": -1.38, "N2": -1.38, "N3": -1.33, "N4": -1.33, "N5": -1.33, "N6": -1.29}, "mean_basin_volumes_Å3": {"C": 8.0, "H": 2.9, "O": 17.0, "N": 18.0}}, "structure": {"cell": {"a": 8.769, "b": 4.878, "c": 18.455, "beta": 101.67}, "sites": [["C", "4e", 0.0174, 0.1676, 0.3981], ["C", "4e", 0.1605, 0.2248, 0.8913], ["C", "4e", 0.1668, 0.0099, 0.8423], ["C", "4e", 0.3039, 0.1525, 0.4306], ["C", "4e", 0.3317, 0.0258, 0.1728], ["H", "4e", 0.1545, 0.2192, 0.6807], ["H", "4e", 0.1812, 0.5011, 0.7421], ["H", "4e", 0.1925, 0.6144, 0.9885], ["H", "4e", 0.3055, 0.1807, 0.5938], ["H", "4e", 0.3666, 0.6829, 0.235], ["H", "4e", 0.3945, 0.6338, 0.0084], ["H", "4e", 0.4566, 0.0801, 0.093], ["H", "4e", 0.4831, 0.7184, 0.1692], ["O", "4e", 0.4343, 0.2417, 0.4225], ["N", "4e", 0.0984, 0.5655, 0.0938], ["N", "4e", 0.1725, 0.667, 0.3006], ["N", "4e", 0.2177, 0.1178, 0.2036], ["N", "4e", 0.2948, 0.5607, 0.9754], ["N", "4e", 0.3727, 0.1614, 0.1171], ["N", "4e", 0.4127, 0.6963, 0.7004]], "relaxed_in": "r²SCAN+rVV10", "starting_structure": "a measured one from the Crystallography Open Database"}, "ground_state": {"method": "r²SCAN+rVV10", "program": "our DFT code", "energy_above_hull_meV_per_atom": 126, "magnetic_order": "none"}, "notes_on_the_results": {"notes": ["The basins leave out 3% of the cell, where the density is under 0.001 electrons per bohr³.", "The remaining notes are on the crystal's structure and ground state.", "Another structure of this formula, in space group P-1, made of separate C₅H₆N₆ and H₂O groups, lies 47 meV per atom below the crystal."]}, "run_times": {"this_property": ["Our DFT code, r²SCAN+rVV10 single point with Bader charges (80 atoms, 56 k-points): 44 s on 16 vCPUs (Intel Xeon)."]}}